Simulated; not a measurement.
{"formula": "CrMnCo4", "space_group": "C2/m", "property": "plasma frequency and Fermi velocity", "method": {"name": "r²SCAN", "program": "The DFT code and BoltzTraP2 26.3.1", "known_error": "In our tests on 28 metals, its plasma frequencies missed the measured ones by 13% in the median and were mostly too high, most of all in the magnets Fe and FeSn, at 1.7 and 2.6 times the measured."}, "notes": ["BoltzTraP2 interpolated the bands from 860 irreducible k-points. The sums over the Fermi surface are at 300 K, without spin–orbit coupling. The plasma frequency is Drude's, unscreened. All electrons are taken to have one mean free path λ, which isn't calculated. Correlations that make electrons heavier are left out.", "These are the figures of the magnetic order that is given, and can change much with that order.", "The remaining notes are on the crystal's structure and ground state.", "r²SCAN puts the magnetic metals Cr, Fe and Co too low in energy beside many of their compounds, so one that has been made can seem unstable, most of all where that element is among its competing phases.", "r²SCAN can give a metal moments that are too large, or that the real one lacks, and can choose the wrong order."], "values": {"plasma_frequency_eV": 4.15, "rms_fermi_velocity_1e5_m_per_s": 3.67, "resistivity_times_mean_free_path_1e-16_ohm_m2": 12.6, "lowest_plasma_frequency_eV": 3.37, "highest_plasma_frequency_eV": 4.82, "resistivity_times_mean_free_path_along_best_axis_1e-16_ohm_m2": 11.2, "resistivity_times_mean_free_path_along_worst_axis_1e-16_ohm_m2": 16.1, "spin_polarisation_of_current_percent": 50}, "structure": {"cell": {"a": 7.623, "b": 3.803, "c": 4.925, "beta": 101.31}, "sites": [["Cr", "2a", 0, 0, 0], ["Mn", "2c", 0, 0, 0.5], ["Co", "4i", 0.3228, 0, 0.1764], ["Co", "4i", 0.3377, 0, 0.6781]], "relaxed_in": "r²SCAN", "starting_structure": "a calculated one from the Alexandria database"}, "ground_state": {"method": "r²SCAN", "program": "dft", "energy_above_hull_meV_per_atom": 159, "magnetic_order": "ferrimagnetic"}, "notes_on_the_results": {"notes": ["The plasma frequency is 4.82 eV at 7° from [10−1], 4.14 along b and 3.37 at 23° from the normal to the ab plane, with a root mean square of 4.15.", "The resistivity times λ is 11.2 × 10⁻¹⁶ Ω m² along b, 11.7 at 4° from [10−1] and 16.1 at 20° from [101], with a harmonic mean of 12.6.", "The mean plasma frequency is 3.60 eV for the majority spin and 2.07 eV for the minority spin, which add in squares. In these sums the two spins have 0.16 and 0.41 states per eV and atom, with root-mean-square velocities of 6.02 and 2.16 × 10⁵ m/s. With one relaxation time, the current's spin polarisation is 50%, in favour of the majority spin."]}, "run_times": {"this_property": ["r²SCAN single point with band energies, 4 runs (6 atoms, 1,352 k-points, spin-polarised): from 14 s (bands at 295 k-points) to 23 s (bands at 430 k-points) on 16 vCPUs (AMD EPYC), summing to 77 s.", "BoltzTraP2, band interpolation and Boltzmann transport, 2 runs (6 atoms, 13 bands): 12 s (295 irreducible k-points) and 12 s (860 irreducible k-points) on 4 vCPUs (AMD EPYC).", "Together these used 22 vCPU-minutes."]}}